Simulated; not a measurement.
{"formula": "Cu2SiSe3", "space_group": "Cc", "property": "point defect", "of": {"defect": "interstitial Cu"}, "method": {"name": "r²SCAN supercell at one k-point, searched from several starting structures in PBEsol, corrected for its size, and set against HSE06's band edges", "program": "VASP 6.6.1, with our DFT code for the band edges and the permittivity, and pydefect 0.10.1 for the correction", "known_error": "This sort of defect wasn't checked systematically, but donors' levels deeper than 0.1 eV were 0.4 eV from measured ones on average, and anion vacancies' 0.6 eV; formation energies were 0.5 eV off for Schottky and Frenkel pairs, nearly all in halides, and a like calculation of neutral oxygen vacancies was 0.8 eV off."}, "notes": ["Charges from +3 to −1 were calculated, in a supercell of 48 atoms whose images lie 10.2 Å apart. There, at one mean-value k-point, away from Γ, VASP relaxed nine defect structures with PBEsol, and then, with r²SCAN, the best at each charge that the defect held. A relaxation stops, often at its first step in the second functional, once it is predicted to gain under 4 meV more in the first or 8 meV in the second, and that gain is counted. One that runs out of steps may have up to 50 meV left. The size correction (after Kumagai and Oba) uses a static permittivity of 11.2 to 13.8 by axis.", "Where Cu has a partly filled d or f shell, its levels are less sure, since r²SCAN misplaces such a shell.", "Each charge's spin was chosen in PBEsol, at a k-point that splits degenerate levels, so a higher one may be the true one. Only its likeliest places were calculated, so a lower one may have been missed. Only the nearest neighbours are listed, so longer bonds may be left out.", "The remaining notes are on the crystal's structure and ground state.", "r²SCAN puts Cu's and Ag's filled d levels too high, so such a compound's gap is typically 0.6 to 1.1 eV too narrow, and can close."], "structure": {"cell": {"a": 6.676, "b": 11.727, "c": 6.681, "beta": 108.48}, "sites": [["Cu", "4a", 0, 0.0867, 0], ["Cu", "4a", 0.0088, 0.2548, 0.5013], ["Si", "4a", 0.0262, 0.4151, 0.0227], ["Se", "4a", 0.3828, 0.4152, 0.1217], ["Se", "4a", 0.3876, 0.0786, 0.143], ["Se", "4a", 0.3875, 0.2418, 0.6251]], "relaxed_in": "r²SCAN", "starting_structure": "a calculated one from the Materials Project"}, "values": {"host_band_gap_eV": 1.4, "stable_charges": [1, -1], "further_charges_may_be_stable": true, "transition_levels": [{"charges": "+1/-1", "above_valence_band_eV": 1.23, "below_conduction_band_eV": 0.16}], "formation_energy_with_fermi_level_at_valence_band_top_eV": {"+1": 0.62, "0": 1.86, "-1": 3.08}, "formation_energy_with_fermi_level_in_mid_gap_eV": 1.32, "growth_for_these_energies": {"favours_the_defect": "most", "chemical_potentials_from_elements_at_0_K_eV": {"Cu": -0.02}, "in_equilibrium_with": ["the phases into which the crystal would decompose, in its place", "solid Cu₄Si from our own calculations", "solid Cu₃SiSe₄ from OQMD"]}, "capture_of_a_carrier": {"charge_before": -1, "captures": "hole", "zero_phonon_line_eV": 1.23, "relaxation_energy_eV": 0.24, "mean_phonon_energy_meV": 25, "huang_rhys_factor": 9.6, "classical_barrier_to_nonradiative_capture_eV": 1.04, "emission_peak_if_radiative_eV": 0.99, "emission_width_at_300_K_eV": 0.27}}, "ground_state": {"method": "r²SCAN", "program": "our DFT code", "energy_above_hull_meV_per_atom": 19, "magnetic_order": "none"}, "notes_on_the_results": {"notes": ["Aligned by the mean electrostatic potential, HSE06's valence-band top lies 0.57 eV below r²SCAN's, and its conduction-band bottom 0.14 eV above r²SCAN's, whose gap is 0.68 eV with the supercell's settings. Unless it is said below, a deep level stays put while those edges move, so its depth changes by that edge's shift.", "The level (+1/−1) takes more than one electron at once, but there the charge 0 lies 0.01 eV higher, so near that a negative U isn't shown.", "At a charge of +1, it has 3 Cu at 2.41 to 2.53 Å, 4 Se at 2.58 to 2.76 Å and 1 Si at 2.60 Å. At a charge of −1, it has 1 Si at 2.29 Å, 3 Cu at 2.40 to 2.50 Å and 3 Se at 2.52 to 2.76 Å.", "These energies put the crystal 19 meV per atom above its competing phases of other formulas, which is within the functional's error, so it is taken as level with them, which narrows the chemical potentials' range or fixes them. From its element at 0 K, whatever else that would form, it costs 0.02 eV less.", "At a charge of −1 the defect can capture a hole from the valence-band top, which frees 1.23 eV. The atoms then move, by 4.1 amu^½ Å in mass-weighted distance, and give 0.24 eV to phonons, so the emission peaks at 0.99 eV. Of that relaxation, 0.02 eV is the correction for the cell's size, mostly for the ions' polarisation beyond it. The motion and its forces are only those within the cell. By the forces that set off that motion, the phonons' mean energy is 25 meV, and so the Huang–Rhys factor is 9.6. That makes the band 0.18 eV wide at half its height in the cold, and 0.27 eV at 300 K. The two states' parabolas cross 1.0 eV up, which is the classical barrier to capture without light. Any error in HSE06's gap passes into these energies. This capture is at the level (0/−1), 1.23 eV above the valence-band top and 0.17 eV below the conduction-band bottom. That isn't among the levels above, since the state at a charge of 0 misses being stable by 0.01 eV where it comes nearest. In that state, with one unpaired electron and 60% of the atoms' spin on three Se, one Si and one Cu, it has 3 Cu at 2.40 to 2.47 Å, 1 Si at 2.40 Å and 4 Se at 2.63 to 2.86 Å. Stiff modes rule the phonons' mean energy, so the Huang–Rhys factor is a lower bound. In our tests in GaN, this method's emission peaks were 0.15 to 0.9 eV too low."]}, "run_times": {"this_property": ["Our DFT code, r²SCAN single point (12 atoms, 36 k-points): 16 s on 4 vCPUs (AMD EPYC).", "Our DFT code, HSE06 single point with band energies (12 atoms, 4×4×4 k-mesh, bands at 1 k-point): 2.0 min on 16 vCPUs (AMD EPYC).", "Our DFT code, r²SCAN single point with band energies (12 atoms, 80 k-points, bands at 4 k-points): 26 s on 4 vCPUs (AMD EPYC).", "Our DFT code, r²SCAN DFPT Γ-point phonons, permittivity and Born charges with their ground state (12 atoms, 180 k-points, 180-point k-mesh for the density and further k-points of its own for the field's response): 3.1 min on 16 vCPUs (AMD EPYC).", "pydefect, finite-size charge corrections, 10 runs: 2 to 3 s each on 4 vCPUs (AMD EPYC), summing to 24 s.", "Its runs, timed or not, include those on the perfect crystal, and any on an element, but not those behind its hull of competing phases."]}}